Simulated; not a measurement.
{"formula": "C7H4Cl2N4", "space_group": "P2_1/c", "property": "relaxed structure and formation energy", "method": {"name": "r²SCAN+rVV10", "program": "dft", "known_error": "On molecular and organic crystals with hydrogen in our tests, none with a Hubbard U, it put 14 formation energies 0.1 eV per atom below their measured enthalpies, and made volumes 5% too small, on average. Its competing phases and elements may have used any of our builds. Put on one zero, their energies agreed within 0.13 meV per atom in nine of ten, but about one magnetic run in fifty ended in another state."}, "notes": ["The hull is built from a list of measured and predicted phases of these elements, in the same method. Most of those were relaxed by a learned potential and then loosely by DFT, which in a few left the potential's cell as it was.", "The formation energy leaves out zero-point energy, which matters with so much hydrogen.", "The cohesive energy is relative to free atoms, and not to free molecules.", "An organic compound can lie far above the hull and still keep, since its bonds change only over high barriers.", "The groups are judged by their atoms' distances, and leave out bonds to metals.", "A label such as C1 counts that element's sites, in the structure's order.", "The formation energy is relative to graphite, H₂ molecules, N₂ molecules and Cl₂ molecules.", "Our list of phases has no other structure of this formula, so none was compared.", "In a crystal of molecules, the gap in r²SCAN+rVV10 was typically 35 to 45% narrower than by G₀W₀ in our tests."], "structure": {"cell": {"a": 3.661, "b": 8.917, "c": 24.761, "beta": 91.26}, "sites": [["C", "4e", 0.0073, 0.1618, 0.4177], ["C", "4e", 0.0796, 0.0405, 0.8856], ["C", "4e", 0.0735, 0.643, 0.6505], ["C", "4e", 0.1058, 0.7093, 0.1335], ["C", "4e", 0.1515, 0.2307, 0.9527], ["C", "4e", 0.1885, 0.0814, 0.9376], ["C", "4e", 0.2947, 0.609, 0.2245], ["H", "4e", -0.0147, 0.0457, 0.4297], ["H", "4e", 0.1739, 0.6059, 0.6897], ["H", "4e", 0.2048, 0.6995, 0.2498], ["H", "4e", 0.3041, -0.0014, 0.9649], ["N", "4e", 0.2582, 0.6032, 0.1702], ["N", "4e", 0.4043, 0.0274, 0.6532], ["N", "4e", 0.4583, 0.0144, 0.7411], ["N", "4e", 0.5226, 0.0955, 0.696], ["Cl", "4e", 0.1442, 0.641, 0.3644], ["Cl", "4e", 0.2994, 0.2163, 0.5167]], "relaxed_in": "r²SCAN+rVV10", "before_relaxation": {"source": "a measured one from the Crystallography Open Database", "space_group": "P2_1/c", "cell": {"a": 3.836, "b": 9.052, "c": 24.888, "beta": 91.96}, "sites": [["C", "4e", 0.019, 0.1588, 0.4164], ["C", "4e", 0.0742, 0.0491, 0.8852], ["C", "4e", 0.0739, 0.6494, 0.6507], ["C", "4e", 0.0993, 0.7058, 0.1339], ["C", "4e", 0.1609, 0.236, 0.9508], ["C", "4e", 0.1911, 0.0895, 0.9361], ["C", "4e", 0.3151, 0.6048, 0.2231], ["H", "4e", 0.0034, 0.0603, 0.4266], ["H", "4e", 0.1533, 0.6204, 0.6848], ["H", "4e", 0.2634, 0.6845, 0.245], ["H", "4e", 0.2875, 0.0202, 0.9599], ["N", "4e", 0.2517, 0.5996, 0.1704], ["N", "4e", 0.369, 0.0311, 0.6532], ["N", "4e", 0.46, 0.0175, 0.7397], ["N", "4e", 0.4905, 0.1003, 0.6952], ["Cl", "4e", 0.1214, 0.632, 0.3651], ["Cl", "4e", 0.3096, 0.2117, 0.5145]]}}, "values": {"formation_energy_eV_per_atom": 0.078, "energy_above_hull_meV_per_atom": 359, "cohesive_energy_eV_per_atom": 4.93, "band_gap_eV": 3.21, "gap_is_direct": false, "least_direct_gap_eV": 3.5, "density_g_per_cm3": 1.77, "volume_Å3_per_atom": 11.88, "magnetic_order": "none", "covalent_groups_of_non_metals_per_formula_unit": {"C7H4Cl2N4": 1}, "dimensions_of_bonding": 0, "is_polar": false, "nearest_neighbours_Å": {"C–H": 1.08, "N–N": 1.29, "C–N": 1.31, "C–C": 1.39, "C–Cl": 1.72}, "neighbours": {"C1, C3 and C6": "1 H at 1.08 Å and 2 C at 1.39 Å (C–C–C 117 to 118°)", "C2 and C5": "2 C at 1.39 Å (122° apart) and 1 Cl at 1.72 to 1.73 Å", "C4": "2 C at 1.39 Å and 1 N at 1.42 Å", "C7": "1 H at 1.08 Å and 2 N at 1.31 and 1.35 Å (N–C–N 108°)", "H1, H2, H3 and H4": "1 C at 1.08 Å", "N1": "2 C at 1.35 and 1.42 Å and 1 N at 1.35 Å", "N2 and N4": "2 N at 1.29 to 1.36 Å (106 to 111° apart)", "N3": "1 C at 1.31 Å and 1 N at 1.36 Å (C–N–N 106°)", "Cl1 and Cl2": "1 C at 1.72 to 1.73 Å"}, "lowest_mixture_of_other_formulas": [{"formula": "C", "share_of_atoms": 0.392}, {"formula": "NH4Cl", "space_group": "P-43m", "share_of_atoms": 0.353, "formation_energy_eV_per_atom": -0.706, "structure_is_from": "the Materials Project"}, {"formula": "N2", "space_group": "P4_2/mnm", "share_of_atoms": 0.176, "formation_energy_eV_per_atom": -0.047, "structure_is_from": "the Materials Project"}, {"formula": "C2Cl6", "space_group": "Pnma", "share_of_atoms": 0.078, "formation_energy_eV_per_atom": -0.301, "structure_is_from": "the Materials Project"}], "energy_above_that_mixture_meV_per_atom": 359}, "measured": ["Measured at an unlisted temperature: a = 3.836 Å, b = 9.052 Å, c = 24.888 Å and β = 91.96° (Kalkhambkar et al., Acta Crystallographica E, 2012; COD 2233533). The relaxed volume is 6.4% smaller. In the measured cell, the relaxed fractional coordinates put every atom but H within 0.14 Å of its measured place, and every H within 0.30 Å. A measured place of H is often rough, above all where it was found with X-rays, which hardly see H and put it too near the atom that it is bonded to."], "notes_on_the_results": {"notes": ["DFT reaches this structure both by itself and after a learned potential has taken the relaxation's first steps. No distortion of lower symmetry was looked for, except any that an order of spins or orbitals brings, so the crystal may be unstable against one.", "Its volume ends 6% smaller than in the measured structure from which it began. The calculation leaves out thermal and zero-point expansion.", "The strongest bonds, judged by their lengths, form separate C₇H₄N₄Cl₂ groups, and the shortest contact between those is H–H at 2.23 Å. Between atoms other than H it is N–Cl at 3.05 Å.", "No moments survive from a start with parallel spins.", "The band gap is indirect, from Γ to the zone-boundary point k = (0.5, 0, 0). The least direct gap lies at Γ. Here k is in the reciprocal axes of the conventional cell."]}, "run_times": {"relaxation_and_ground_state": ["The learned potential PET-MAD, first guess at the structure, which DFT may not use (68 atoms): 47 s on 4 vCPUs (AMD EPYC).", "r²SCAN+rVV10 single point, 2 runs (68 atoms, 18 k-points, spin-polarised): 19 to 25 s each on 16 vCPUs (Intel Xeon).", "r²SCAN+rVV10 relaxation, 5 runs (68 atoms): from 20 s (48 k-points, 2 steps) to 75 s (18 k-points, 19 steps) on 16 vCPUs (Intel Xeon), summing to 3.1 min.", "r²SCAN+rVV10 single point with band energies, 2 runs (68 atoms, 21 k-points): 21 s (bands at 46 k-points) and 28 s (bands at 26 k-points) on 16 vCPUs (Intel Xeon).", "Together these used 78 vCPU-minutes."]}}